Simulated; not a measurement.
{"formula": "HfCo3B", "space_group": "Pm-3m", "property": "plasma frequency and Fermi velocity", "method": {"name": "r²SCAN", "program": "The DFT code and BoltzTraP2 26.3.1", "known_error": "In our tests on 28 metals, its plasma frequencies missed the measured ones by 13% in the median and were mostly too high, most of all in the magnets Fe and FeSn, at 1.7 and 2.6 times the measured."}, "notes": ["BoltzTraP2 interpolated the bands from 489 irreducible k-points. The sums over the Fermi surface are at 300 K, without spin–orbit coupling, averaged over magnetic domains. The plasma frequency is Drude's, unscreened. All electrons are taken to have one mean free path λ, which isn't calculated. Correlations that make electrons heavier are left out.", "These are the figures of the magnetic order that is given, and can change much with that order.", "The remaining notes are on the crystal's structure and ground state.", "r²SCAN puts the magnetic metals Cr, Fe and Co too low in energy beside many of their compounds, so one that has been made can seem unstable, most of all where that element is among its competing phases.", "r²SCAN can give a metal moments that are too large, or that the real one lacks, and can choose the wrong order."], "caution": "Some of these results are doubtful; see the notes after them.", "structure": {"cell": {"a": 3.841}, "sites": [["Hf", "1a", 0, 0, 0], ["Co", "3c", 0, 0.5, 0.5], ["B", "1b", 0.5, 0.5, 0.5]], "relaxed_in": "r²SCAN", "starting_structure": "a calculated one from the Alexandria database"}, "values": {"plasma_frequency_eV": 1.4, "rms_fermi_velocity_1e5_m_per_s": 1.69, "resistivity_times_mean_free_path_1e-16_ohm_m2": 51.6}, "ground_state": {"method": "r²SCAN", "program": "dft", "energy_above_hull_meV_per_atom": 120, "magnetic_order": "antiferromagnetic"}, "notes_on_the_results": {"notes": ["On their own k-mesh, these sums have 0.30 states per eV and atom at the Fermi level.", "In this method it has few carriers, whose number rests on a slight overlap of the bands, so these figures are only rough.", "The remaining notes are on the crystal's structure and ground state.", "In its magnetic order, a distortion strains the crystal by up to 1.8%, which is averaged out in the structure that is given."]}, "run_times": {"this_property": ["r²SCAN single point with band energies, 5 runs (10 atoms, 9×9×9 k-mesh, spin-polarised): from 14 s (bands at 85 k-points) to 44 s (bands at 189 k-points) on 16 vCPUs, summing to 2.3 min.", "BoltzTraP2, band interpolation and Boltzmann transport, 3 runs (10 atoms, 12 bands): from 5 s (85 irreducible k-points) to 7 s (489 irreducible k-points) on 4 vCPUs (Intel Xeon), summing to 17 s.", "Together these used 38 vCPU-minutes."]}}